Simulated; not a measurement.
{"formula": "Ca2GeSiN4", "space_group": "I-4", "property": "point defect", "of": {"defect": "Li on Ca's site", "site": ["Ca", "2a", 0, 0, 0]}, "method": {"name": "DD-RSH-CAM supercell at one k-point, with the atoms held where r²SCAN left them after a search in PBEsol, and corrected for its size", "program": "VASP 6.6.1, with our DFT code for the band gap and the permittivities, and pydefect 0.10.1 for the correction", "known_error": "Four deep acceptors' levels were 0.4 to 1.2 eV deeper than measured."}, "notes": ["This Li has no valence electron left to give once the defect's charge is −1, so at +1 the further holes are on the host's atoms. Only the nearest neighbours are listed, so longer bonds may be left out.", "The remaining notes are on the crystal's structure and ground state.", "The gap in r²SCAN is typically 20 to 30% too narrow, by our tests."], "caution": "Some of these results are doubtful; see the notes after them.", "structure": {"cell": {"a": 5.327, "c": 7.068}, "sites": [["Ca", "2a", 0, 0, 0], ["Ca", "2c", 0, 0.5, 0.25], ["Ge", "2b", 0, 0, 0.5], ["Si", "2d", 0, 0.5, 0.75], ["N", "8g", 0.1591, 0.2599, 0.6295]], "relaxed_in": "r²SCAN", "starting_structure": "a calculated one from the Open Quantum Materials Database"}, "values": {"host_band_gap_eV": 5.55, "stable_charges": [1, 0, -1], "further_charges_may_be_stable": true, "transition_levels": [{"charges": "+1/0", "above_valence_band_eV": 0.68, "below_conduction_band_eV": 4.88}, {"charges": "0/-1", "above_valence_band_eV": 0.84, "below_conduction_band_eV": 4.71}]}, "ground_state": {"method": "r²SCAN", "program": "our DFT code", "energy_above_hull_meV_per_atom": 16, "magnetic_order": "none"}, "notes_on_the_results": {"notes": ["Charges from +3 to −1 were calculated, in a supercell of 64 atoms whose images lie 10.3 Å apart. There, at one mean-value k-point, away from Γ, VASP relaxed 16 defect structures with PBEsol, and then, with r²SCAN, the best at each charge that the defect held. A relaxation stops, often at its first step in the second functional, once it is predicted to gain under 4 meV more in the first or 8 meV in the second, and that gain is counted. One that runs out of steps may have up to 50 meV left. The size correction (after Kumagai and Oba) uses a static permittivity of 11 to 21 by axis. Of two sites it is on the one that is lowest at a charge of −1, by 0.07 eV in PBEsol. Its other charges were started only there, and on another site its levels may differ.", "VASP then ran DD-RSH-CAM on three of the defect's structures and on the perfect cell, with the atoms held. Those are the states that were stable in r²SCAN or might become so, and the hybrid hasn't tested any other charge. The valence-band top is the perfect cell's highest level, moved by r²SCAN's step from its k-point to the true top, and the gap of 5.6 eV is DD-RSH-CAM's by our DFT code. DD-RSH-CAM's share of exact exchange falls from 100% at short range to 20% at long range, which is the inverse of the crystal's electronic permittivity, and is half way between at 0.3 Å.", "As the Fermi level rises through the gap, the defect's charge goes from +1 to 0, then −1. (+1/0) lies 0.68 eV above the valence-band top and 4.88 eV below the conduction-band bottom. (0/−1) lies 0.84 eV above the valence-band top and 4.71 eV below the conduction-band bottom.", "Counting from the valence-band top, the study from r²SCAN's energies, in HSE06's gap of 5.0 eV, has (0/−1) at 0.57 eV. That puts (0/−1) 4.44 eV below HSE06's conduction-band bottom. That study's energy at a charge of 0 isn't plain r²SCAN's, whose self-interaction tends to spread a carrier. The trapped hole's energy is taken from its orbital, as calculated in the same structure without that carrier.", "At a charge of −1, it has 4 N at 2.31 Å, where Ca had 4 N at 2.40 Å. At a charge of 0, with one unpaired electron and 54% of the atoms' spin on one N, it has 4 N at 2.23 to 2.46 Å, where Ca had 4 N at 2.40 Å. At a charge of +1, it has 4 N at 2.07 to 2.32 Å, where Ca had 4 N at 2.40 Å, and two N have formed a bond of 1.70 Å.", "At a charge of 0, DD-RSH-CAM leaves a force of 0.7 eV/Å, net of any in the perfect cell, on an atom, so that state might gain up to some tenths of an eV by relaxing. With self-interaction taken out, the study in r²SCAN traps a hole 0.57 eV from the valence-band top, at a charge of 0. Methods can differ by half an eV or more on such a carrier, even on one structure.", "No starting structure put a second hole into the first one's distortion, so a state with two may lie lower than any here, which would deepen its level or add one.", "The charge 0 is stable by only 0.08 eV, which is within this method's error, so it may not be stable at all. In the study in r²SCAN, the last hole at a charge of +1 is bound hardly more deeply, if at all, than one that traps itself in the perfect crystal, which gains perhaps 0.23 eV with its self-interaction avoided. So it may belong or pass to the host, and that charge may not be stable.", "The remaining notes are on the crystal's structure and ground state.", "The crystal lies 16 meV per atom above another structure of this formula, one from our own calculations in space group Pc."]}, "run_times": {"this_property": ["Our DFT code, r²SCAN DFPT permittivity and Born charges with their ground state (8 atoms, 108 k-points, further k-points of its own for the field's response): 11 s on 4 vCPUs (AMD EPYC).", "Our DFT code, RPA@r²SCAN dielectric matrix at one q-point with its ground state (8 atoms, 4 k-points, 900 empty bands, 150 eV screening cutoff): 16 s on 16 vCPUs (AMD EPYC).", "Our DFT code, DD-RSH-CAM single point (8 atoms, 4×4×4 k-mesh): 15 s on 16 vCPUs (AMD EPYC).", "Our DFT code, DD-RSH-CAM's screened stand-in single point with band energies (8 atoms, 4×4×4 k-mesh, bands at 2 k-points): 26 s on 16 vCPUs (AMD EPYC).", "Our DFT code, r²SCAN single point (8 atoms, 108 k-points): 5 s on 4 vCPUs (AMD EPYC).", "Our DFT code, HSE06 single point with band energies (8 atoms, 4×4×4 k-mesh, bands at 2 k-points): 15 s on 16 vCPUs (AMD EPYC).", "Our DFT code, r²SCAN single point with band energies (8 atoms, 6×6×6 k-mesh, bands at 4 k-points): 7 s on 4 vCPUs (AMD EPYC).", "Our DFT code, r²SCAN DFPT Γ-point phonons, permittivity and Born charges with their ground state (8 atoms, 108 k-points, further k-points of its own for the field's response): 13 s on 16 vCPUs (AMD EPYC).", "pydefect, finite-size charge corrections, 25 runs: 2 to 3 s each on 4 vCPUs, summing to 51 s.", "Its runs, timed or not, include those on the perfect crystal, and the semilocal search for the defect's structures."]}}